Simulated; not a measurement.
{"formula": "HgZnTe2", "space_group": "Pmc2_1", "property": "spin–orbit splittings at the band edges", "method": {"name": "r²SCAN with spin–orbit coupling", "program": "dft", "known_error": "In our tests on 11 semiconductors with no atom heavier than tellurium, r²SCAN's split-off energies were typically 5% under the measured ones (in Carrier and Wei, arXiv:cond-mat/0403409), while its gaps are usually too narrow, and its spin splittings have had only one test against measurement (Sakano et al., arXiv:1205.3005)."}, "notes": ["The bands, and so the gap, were made self-consistent with spin–orbit coupling, with no atom moved.", "The remaining notes are on the crystal's structure and ground state.", "The ground state's two gaps alone don't show whether spin–orbit coupling has inverted the bands.", "Without spin–orbit coupling, a narrow gap in r²SCAN+rVV10 of a compound of Sb, Te, Hg or Tl can be too wide as well as too narrow.", "With spin–orbit coupling a gap in r²SCAN+rVV10 is usually too narrow, unless the bands are inverted, so it needn't be nearer the real one than the gap without."], "caution": "Some of these results are doubtful; see the notes after them.", "structure": {"cell": {"a": 4.421, "b": 7.71, "c": 7.327}, "sites": [["Hg", "2a", 0, 0.1731, 0], ["Zn", "2b", 0.5, 0.3364, 0.4907], ["Te", "2a", 0, 0.1769, 0.3834], ["Te", "2b", 0.5, 0.3497, 0.8512]], "relaxed_in": "r²SCAN+rVV10", "starting_structure": "a calculated one from the Alexandria database"}, "values": {"r²SCAN_gap_without_the_coupling_eV": 0.58, "r²SCAN_gap_with_the_coupling_eV": 0.36, "valence_top_at": "Γ", "conduction_bottom_at": "Γ", "valence_spin_splitting_meV": 0, "valence_spin_splitting_coefficient_α_eV_Å": 0.4, "conduction_spin_splitting_meV": 0, "conduction_spin_splitting_coefficient_α_eV_Å": 0.54}, "ground_state": {"method": "r²SCAN+rVV10", "program": "dft", "energy_above_hull_meV_per_atom": 13, "magnetic_order": "none"}, "notes_on_the_results": {"notes": ["In so narrow a gap the coupling may have inverted the bands, which this calculation doesn't check.", "r²SCAN's gap with the coupling, 0.36 eV, is well under HSE06's with spin–orbit coupling, 0.73, which can make the spin splittings many times too large.", "Without the coupling, the valence edge at Γ has three levels within 198 meV. With it, the second pair of levels there lies 121 meV lower than the first, and the third 784 meV lower. The closest fit to one threefold level has a split-off energy of 710 meV. That doesn't count as a value, since without the coupling another level lies 537 meV lower, and the coupling here may be strong enough to mingle the two.", "Without the coupling, the conduction edge isn't a threefold level that lies clear of the other bands, so it gets no split-off energy.", "Spins at the valence edge: the band's two branches lie within 1 meV of each other. Near Γ they part by 2αk, with a linear coefficient α of 0.40 eV Å along [1 0 0], 0.22 along [0 1 0], and next to nothing at right angles to both. The spins circle round the point at right angles to k, in Rashba's pattern. Their component along any one axis makes up at most 83% of their squared length, with each direction of k weighted by its splitting squared. But the spin–orbit field that splits the branches keeps less to one axis than the spins do, since they follow it more fully along some axes than along others. The field's share, which is the largest α² over the sum of α² along α's three principal axes, is 76%, and counts as the overall share. Rashba's pattern makes up 88% of the spins' squared length, with the same weights.", "Spins at the conduction edge: the band's two branches lie within 1 meV of each other. Near Γ they part by 2αk, with a linear coefficient α of 0.54 eV Å along [1 0 0], 0.35 along [0 1 0], and next to nothing at right angles to both. The spins circle round the point at right angles to k, in Rashba's pattern. Their component along any one axis makes up at most 70% of their squared length, with each direction of k weighted by its splitting squared. Rashba's pattern makes up 96% of the spins' squared length, with the same weights.", "The remaining notes are on the crystal's structure and ground state.", "Another structure of this formula, one built by analogy in space group I-42d, lies 10 meV per atom below the crystal."]}, "run_times": {"this_property": ["r²SCAN single point, 2 runs (8 atoms): 13 s (54 k-points) and 22 s (160 k-points) on 4 vCPUs (AMD EPYC).", "r²SCAN single point with band energies (8 atoms, 90 k-points, bands at 120 k-points): 16 s on 16 vCPUs (AMD EPYC).", "r²SCAN single point with band energies (8 atoms, 90 k-points, bands at 4 k-points): 16 s on 4 vCPUs (AMD EPYC).", "r²SCAN+SOC single point with band energies (8 atoms, 60 k-points, with a search for the band edges over many further k-points): 53 s on 16 vCPUs (AMD EPYC).", "Together these used 22 vCPU-minutes."]}}